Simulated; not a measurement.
{"formula": "Ca5Sn2As6", "space_group": "Pbam", "property": "point defect", "of": {"defect": "Pm on Ca's site", "site": ["Ca", "4g", 0.128, 0.5656, 0]}, "method": {"name": "r²SCAN+rVV10 supercell at one k-point, searched from several starting structures in PBEsol, corrected for its size, and set against HSE06's band edges, with the 4f electrons of Pm held in the core, as many as Pm³⁺ has", "program": "VASP 6.6.1, with our DFT code for the band edges and the permittivity, and pydefect 0.10.1 for the correction", "known_error": "This sort of defect wasn't checked systematically, but donors' levels deeper than 0.1 eV were 0.4 eV from measured ones on average, and anion vacancies' 0.6 eV; any level at which the 4f shell of Pm gains or loses an electron is missing, and so is any charge that needs one; formation energies were 0.5 eV off for Schottky and Frenkel pairs, nearly all in halides, and a like calculation of neutral oxygen vacancies was 0.8 eV off."}, "notes": ["Only the nearest neighbours are listed, so longer bonds may be left out."], "caution": "Some of these results are doubtful; see the notes after them.", "values": {"host_band_gap_eV": 0.8, "stable_charges": [1, 0], "further_charges_may_be_stable": true, "transition_levels": [{"charges": "+1/0", "above_valence_band_eV": 0.79, "below_conduction_band_eV": 0.01, "kind": "shallow donor"}], "formation_energy_with_fermi_level_at_valence_band_top_eV": {"+1": 0.28, "0": 1.07}, "formation_energy_with_fermi_level_in_mid_gap_eV": 0.68, "growth_for_these_energies": {"favours_the_defect": "most", "chemical_potentials_from_elements_at_0_K_eV": {"Pm": -3.11, "Ca": -2.12}, "in_equilibrium_with": ["solid CaSn₂As₂ (structure by analogy)", "solid PmAs (structure by analogy)"]}}, "structure": {"cell": {"a": 11.806, "b": 13.577, "c": 4.124}, "sites": [["Ca", "2a", 0, 0, 0], ["Ca", "4g", 0.1234, 0.2396, 0], ["Ca", "4g", 0.128, 0.5656, 0], ["Sn", "4h", 0.2141, 0.8927, 0.5], ["As", "4g", 0.1259, 0.7982, 0], ["As", "4h", 0.0674, 0.3877, 0.5], ["As", "4h", 0.1693, 0.0808, 0.5]], "relaxed_in": "r²SCAN+rVV10", "starting_structure": "a calculated one from the Materials Project"}, "ground_state": {"method": "r²SCAN+rVV10", "program": "our DFT code", "energy_above_hull_meV_per_atom": 0, "magnetic_order": "none"}, "notes_on_the_results": {"notes": ["Charges from +1 to −1 were calculated, in a supercell of 78 atoms whose images lie 11.8 Å apart. There, at one mean-value k-point, away from Γ, VASP relaxed twelve defect structures with PBEsol, and then, with r²SCAN+rVV10, the best at each charge that the defect held. A relaxation stops, often at its first step in the second functional, once it is predicted to gain under 4 meV more in the first or 8 meV in the second, and that gain is counted. One that runs out of steps may have up to 50 meV left. The size correction (after Kumagai and Oba) uses a static permittivity of 18 to 21 by axis. Of three sites it is on the one that is lowest at a charge of +1, by 0.01 and 0.14 eV in PBEsol. Its other charges were started only there, and on another site its levels may differ.", "Aligned by the mean electrostatic potential, HSE06's valence-band top lies 0.14 eV below r²SCAN+rVV10's, and its conduction-band bottom 0.13 eV above r²SCAN+rVV10's, whose gap is 0.53 eV with the supercell's settings. These values leave out spin–orbit coupling, which hardly changes the ground state's gap. Unless it is said below, a deep level stays put while those edges move, so its depth changes by that edge's shift.", "The level (+1/0) is shallow: no deeper state of its electron was found by a search that began in PBEsol, and a hydrogen-like model with a calculated band mass of 0.19 free-electron masses binds it by under 0.01 eV.", "At a charge of +1, it has 7 As at 3.09 to 3.17 Å, 2 Ca at 3.56 to 3.87 Å and 2 Sn at 3.67 Å, where Ca had 7 As at 3.16 to 3.26 Å, 2 Ca at 3.51 to 3.77 Å and 2 Sn at 3.64 Å.", "The 4f electrons of Pm are held in the core, so any band edge, level or trapping that they would bring is left out. At a charge of −1 the extra electrons spread widely from each of the search's usual starting structures that settled in PBEsol, whose conduction band lies too low. So four distorted starting structures were relaxed again at a k-point where that band lies 0.30 eV higher. The lowest structure that kept those electrons localised gave no such state back at the usual k-point, with its atoms held. A DX centre isn't ruled out.", "With the Fermi level at the valence-band top, the formation energy is 2.57 eV at a charge of −1. By these runs that charge is never stable, and in a larger cell the defect may not keep it.", "The remaining notes are on the crystal's structure and ground state.", "At its size, the gap in r²SCAN+rVV10 is typically 20 to 40% too narrow, by our tests, and can be under half the real one."]}, "run_times": {"this_property": ["Our DFT code, r²SCAN single point (26 atoms, 20 k-points): 49 s on 4 vCPUs (AMD EPYC).", "Our DFT code, r²SCAN single point (26 atoms, 72 k-points): 22 s on 16 vCPUs (AMD EPYC).", "Our DFT code, r²SCAN single point with band energies, 2 runs (26 atoms, 40 k-points): 20 s (bands at 21 k-points) and 45 s (bands at 75 k-points) on 16 vCPUs (AMD EPYC).", "Our DFT code, HSE06 single point with band energies (26 atoms, 24 k-points, bands at 7 k-points): 7.2 min on 32 vCPUs (AMD EPYC).", "Our DFT code, r²SCAN single point with band energies (26 atoms, 32 k-points, bands at 4 k-points): 47 s on 4 vCPUs (AMD EPYC).", "Our DFT code, r²SCAN DFPT Γ-point phonons, permittivity and Born charges with their ground state (26 atoms, 72 k-points, further k-points of its own for the field's response): 9.7 min on 16 vCPUs (AMD EPYC).", "pydefect, finite-size charge corrections, 13 runs: 2 to 4 s each on 4 vCPUs (AMD EPYC), summing to 33 s.", "Its runs, timed or not, include those on the perfect crystal, and any on an element, but not those behind its hull of competing phases."]}}